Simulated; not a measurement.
{"formula": "AcHF4", "space_group": "Cmcm", "property": "relaxed structure and formation energy", "method": {"name": "r²SCAN", "program": "dft", "known_error": "On oxides and halides in our tests, it missed measured formation enthalpies by 0.07 eV per atom and volumes by 1% on average."}, "notes": ["A learned potential took the relaxation's first steps, and DFT finished it. No distortion of lower symmetry was looked for, except any that an order of spins or orbitals brings, so the crystal may be unstable against one.", "The values with spin–orbit coupling rest on a further run, with no atom moved. All the others leave it out.", "The hull is built from a list of measured and predicted phases of these elements, in the same method. Most of those were relaxed by a learned potential and then loosely by DFT, which in a few left the potential's cell as it was.", "A label such as F1 counts that element's sites, in the structure's order.", "The formation energy is relative to fcc Ac, H₂ molecules and F₂ molecules.", "Our list of phases has no other structure of this formula, so none was compared.", "Actinium has no stable isotope, so this crystal is radioactive.", "The gap of a halide in r²SCAN is typically 25 to 35% too narrow, by our tests.", "With spin–orbit coupling a gap in r²SCAN is usually too narrow, so it needn't be nearer the real one than the gap without."], "structure": {"cell": {"a": 4.053, "b": 12.926, "c": 7.344}, "sites": [["Ac", "4c", 0, 0.2283, 0.25], ["H", "4c", 0, 0.9558, 0.25], ["F", "4c", 0, 0.0363, 0.25], ["F", "4c", 0, 0.8588, 0.25], ["F", "8f", 0, 0.3184, 0.5532]], "relaxed_in": "r²SCAN", "before_relaxation": {"source": "a calculated one from the Alexandria database", "space_group": "P2_1/m", "cell": {"a": 4.074, "b": 7.422, "c": 6.665, "beta": 104.3}, "sites": [["Ac", "2e", 0.2345, 0.25, 0.4601], ["H", "2e", 0.9622, 0.25, 0.9158], ["F", "2e", 0.079, 0.25, 0.0784], ["F", "2e", 0.8427, 0.25, 0.7261], ["F", "4f", 0.3036, 0.5549, 0.6335]]}}, "values": {"formation_energy_eV_per_atom": -3.555, "energy_above_hull_meV_per_atom": 67, "cohesive_energy_eV_per_atom": 5.12, "band_gap_eV": 8.03, "gap_is_direct": true, "least_direct_gap_eV": 8.03, "density_g_per_cm3": 5.25, "volume_Å3_per_atom": 16.03, "magnetic_order": "none", "formation_energy_with_spin_orbit_eV_per_atom": -3.551, "band_gap_with_spin_orbit_eV": 7.89, "least_direct_gap_with_spin_orbit_eV": 7.89, "dimensions_of_bonding": 3, "is_polar": false, "nearest_neighbours_Å": {"H–F": 1.04, "Ac–F": 2.48}, "neighbours": {"Ac": "9 F at 2.48 to 2.64 Å", "H": "2 F at 1.04 and 1.25 Å (180° apart)", "F1": "1 H at 1.04 Å and 1 Ac at 2.48 Å", "F2": "1 H at 1.25 Å and 2 Ac at 2.64 Å (Ac–F–Ac 100°)", "F3": "3 Ac (1 at 2.51 and 2 at 2.56 Å)"}, "lowest_mixture_of_other_formulas": [{"formula": "Ac(HF2)3", "space_group": "Pm-3", "share_of_atoms": 0.556, "formation_energy_eV_per_atom": -2.858, "structure_is_from": "our own calculations"}, {"formula": "AcF3", "space_group": "P6_3cm", "share_of_atoms": 0.444, "formation_energy_eV_per_atom": -4.577, "structure_is_by_analogy": true}], "energy_above_that_mixture_meV_per_atom": 67}, "notes_on_the_results": {"notes": ["The crystal's relaxation began in space group P2_1/m with 12 atoms in the primitive cell, and ended within 0.03 Å of the higher symmetry of space group Cmcm.", "Through its 9 F, Ac shares faces with 2 Ac, and edges with 4 Ac.", "No moments survive from a start with parallel spins.", "The band gap is direct, at Γ."]}, "run_times": {"relaxation_and_ground_state": ["The learned potential PET-MAD, first guess at the structure, which DFT may not use (12 atoms): 16 s on 4 vCPUs (AMD EPYC).", "r²SCAN single point, 2 runs (12 atoms): 17 s (36 k-points) and 70 s (48 k-points, spin-polarised) on 4 vCPUs (Intel Xeon).", "r²SCAN relaxation (12 atoms, 48 k-points, 13 steps): 3.1 min on 4 vCPUs (Intel Xeon).", "r²SCAN relaxation, 2 runs (12 atoms): 27 s (216 k-points, 2 steps) and 44 s (60 k-points, 14 steps) on 16 vCPUs (Intel Xeon).", "r²SCAN single point with band energies (12 atoms, 60 k-points, bands at 123 k-points): 19 s on 16 vCPUs (Intel Xeon).", "r²SCAN single point with band energies (12 atoms, 60 k-points, bands at 5 k-points): 17 s on 4 vCPUs (Intel Xeon).", "r²SCAN+SOC single point with band energies, 2 runs (12 atoms, 36 k-points): 38 s (bands at 13 k-points) and 3.6 min (with a search for the band edges over many further k-points) on 16 vCPUs (Intel Xeon).", "Together these used 1.9 vCPU-hours."]}}